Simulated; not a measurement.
{"series": "Core levels after a step on TiN(111), with a full layer of NH in the places of the next N: M(NMe₂)₄ binds at N–H and loses NMe₂ as HNMe₂", "what_changes": "the central atom M", "about": "These values are gathered from the members' own records, and the series may have further members that aren't given here. A pair of members is compared in the methods that have both. The methods disagree on it if two put it in opposite orders, each by more than any stated margin, and it's otherwise too close to tell if one is within that margin. Signs are counted likewise. A percentage is null where the mean size is within the margin. Agreement between methods doesn't show that they're right.", "quantities": [{"quantity": "N 1s binding energy from the Fermi level, in eV", "methods_and_checks": ["Plane-wave PAW DFT in VASP 6.6.1, as the difference of total energies with and without a core hole, corrected on a surface for the hole's periodic images. Each functional takes the same structure, which r²SCAN+rVV10 in our DFT code relaxed, mostly from a learned potential's proposal. Each element's binding energies are tied to one measured line, so the functionals' agreement on their size shows little, and it's their changes between members that test them. The runs have a frozen core, and on our test molecules r²SCAN's 2p shifts of Al, Si, P and S were on average 6 to 7% larger than all-electron PySCF's, by up to 0.6 eV, and some metals' were off by as large a share or more. A small shift whose initial- and final-state parts nearly cancel can be off by a larger one. A member with unlike atoms of an element gives the sort that its note names. Unless the quantity names an element, that atom can be of another element from one member to the next, as the one that binds comes first. Outside metals each face has its own zero, its vacuum level, so a change of binding energy between faces includes that of their potentials, and spectra wouldn't show it as it stands. Members can differ in their site and coverage, and their own records have the known errors."], "members": [{"member": "Hf", "note": "1s of N in C6H18HfN3, bonded to 2 C and Hf; its own record has a doubt; its sort is unchecked against measurements. With a hole in every cell the work function is under 2 eV, so the species probably draws too many electrons.", "r²SCAN": 398.0, "RPBE": 397.94, "PBEsol": 398.1}, {"member": "Zr", "note": "1s of N in C6H18N3Zr, bonded to 2 C and Zr; its own record has a doubt; its sort is unchecked against measurements. With a hole in every cell the work function is under 2 eV, so the species probably draws too many electrons.", "r²SCAN": 398.02, "RPBE": 397.98, "PBEsol": 398.13}], "agreement": {"margin": 0.1, "all methods": {"on_each_member's_sign": {"agree": 2, "disagree": 0}, "on_each_pair's_order": {"agree": 0, "disagree": 0, "too_close_to_tell": 1}}, "RPBE against r²SCAN": {"on_each_member's_sign": {"agree": 2, "disagree": 0}, "on_each_pair's_order": {"agree": 0, "disagree": 0, "too_close_to_tell": 1}, "mean_difference": -0.05, "mean_absolute_difference_as_percent_of_the_mean_size": 0.0, "mean_absolute_difference_in_changes_between_members_as_percent_of_their_mean_size": null}, "PBEsol against r²SCAN": {"on_each_member's_sign": {"agree": 2, "disagree": 0}, "on_each_pair's_order": {"agree": 0, "disagree": 0, "too_close_to_tell": 1}, "mean_difference": 0.105, "mean_absolute_difference_as_percent_of_the_mean_size": 0.0, "mean_absolute_difference_in_changes_between_members_as_percent_of_their_mean_size": null}}}, {"quantity": "C 1s binding energy from the Fermi level, in eV", "methods_and_checks": ["Plane-wave PAW DFT in VASP 6.6.1, as the difference of total energies with and without a core hole, corrected on a surface for the hole's periodic images. Each functional takes the same structure, which r²SCAN+rVV10 in our DFT code relaxed, mostly from a learned potential's proposal. Each element's binding energies are tied to one measured line, so the functionals' agreement on their size shows little, and it's their changes between members that test them. The runs have a frozen core, and on our test molecules r²SCAN's 2p shifts of Al, Si, P and S were on average 6 to 7% larger than all-electron PySCF's, by up to 0.6 eV, and some metals' were off by as large a share or more. A small shift whose initial- and final-state parts nearly cancel can be off by a larger one. A member with unlike atoms of an element gives the sort that its note names. Unless the quantity names an element, that atom can be of another element from one member to the next, as the one that binds comes first. Outside metals each face has its own zero, its vacuum level, so a change of binding energy between faces includes that of their potentials, and spectra wouldn't show it as it stands. Members can differ in their site and coverage, and their own records have the known errors."], "members": [{"member": "Hf", "note": "1s of C in C6H18HfN3, bonded to 3 H and N; its own record has a doubt; its sort is unchecked against measurements. With a hole in every cell the work function is under 2 eV, so the species probably draws too many electrons.", "r²SCAN": 285.87, "RPBE": 285.79, "PBEsol": 285.78}, {"member": "Zr", "note": "1s of C in C6H18N3Zr, bonded to 3 H and N; its own record has a doubt; its sort is unchecked against measurements. With a hole in every cell the work function is under 2 eV, so the species probably draws too many electrons.", "r²SCAN": 286.15, "RPBE": 286.06, "PBEsol": 286.04}], "agreement": {"margin": 0.1, "all methods": {"on_each_member's_sign": {"agree": 2, "disagree": 0}, "on_each_pair's_order": {"agree": 1, "disagree": 0}}, "RPBE against r²SCAN": {"on_each_member's_sign": {"agree": 2, "disagree": 0}, "on_each_pair's_order": {"agree": 1, "disagree": 0}, "mean_difference": -0.085, "mean_absolute_difference_as_percent_of_the_mean_size": 0.0, "mean_absolute_difference_in_changes_between_members_as_percent_of_their_mean_size": 3.6}, "PBEsol against r²SCAN": {"on_each_member's_sign": {"agree": 2, "disagree": 0}, "on_each_pair's_order": {"agree": 1, "disagree": 0}, "mean_difference": -0.1, "mean_absolute_difference_as_percent_of_the_mean_size": 0.0, "mean_absolute_difference_in_changes_between_members_as_percent_of_their_mean_size": 7.1}}}, {"quantity": "shift from the substrate's own line, of a surface atom that the species has changed, in eV", "methods_and_checks": ["Plane-wave PAW DFT in VASP 6.6.1, as the difference of total energies with and without a core hole, corrected on a surface for the hole's periodic images. Each functional takes the same structure, which r²SCAN+rVV10 in our DFT code relaxed, mostly from a learned potential's proposal. Each element's binding energies are tied to one measured line, so the functionals' agreement on their size shows little, and it's their changes between members that test them. The runs have a frozen core, and on our test molecules r²SCAN's 2p shifts of Al, Si, P and S were on average 6 to 7% larger than all-electron PySCF's, by up to 0.6 eV, and some metals' were off by as large a share or more. A small shift whose initial- and final-state parts nearly cancel can be off by a larger one. A member with unlike atoms of an element gives the sort that its note names. Unless the quantity names an element, that atom can be of another element from one member to the next, as the one that binds comes first. Outside metals each face has its own zero, its vacuum level, so a change of binding energy between faces includes that of their potentials, and spectra wouldn't show it as it stands. Members can differ in their site and coverage, and their own records have the known errors."], "members": [{"member": "Hf", "note": "1s of surface N bonded to 3 Ti, and to Hf of the species; its sort is unchecked against measurements", "r²SCAN": -1.34, "RPBE": -1.34, "PBEsol": -1.33}, {"member": "Zr", "note": "1s of surface N bonded to 3 Ti, and to Zr of the species; its sort is unchecked against measurements", "r²SCAN": -1.34, "RPBE": -1.33, "PBEsol": -1.33}], "agreement": {"margin": 0.1, "all methods": {"on_each_member's_sign": {"agree": 2, "disagree": 0}, "on_each_pair's_order": {"agree": 0, "disagree": 0, "too_close_to_tell": 1}}, "RPBE against r²SCAN": {"on_each_member's_sign": {"agree": 2, "disagree": 0}, "on_each_pair's_order": {"agree": 0, "disagree": 0, "too_close_to_tell": 1}, "mean_difference": 0.005, "mean_absolute_difference_as_percent_of_the_mean_size": 0.4, "mean_absolute_difference_in_changes_between_members_as_percent_of_their_mean_size": null}, "PBEsol against r²SCAN": {"on_each_member's_sign": {"agree": 2, "disagree": 0}, "on_each_pair's_order": {"agree": 0, "disagree": 0, "too_close_to_tell": 1}, "mean_difference": 0.01, "mean_absolute_difference_as_percent_of_the_mean_size": 0.7, "mean_absolute_difference_in_changes_between_members_as_percent_of_their_mean_size": null}}}]}